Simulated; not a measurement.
{"formula": "CaAl3Si", "space_group": "I4mm", "property": "optical response and colour of a metal", "method": {"name": "r²SCAN", "program": "dft", "known_error": "In our tests on 21 metals, its reflectance near 633 nm missed the measured one by 4 percentage points in the median, but by 19 to 28 in copper, TiN and AuAl₂, and in an earlier test by 38 in VN."}, "notes": ["The spectrum is that of independent particles, without local fields or spin–orbit coupling. The free electrons' damping isn't calculated, but taken as 0.1 eV. The transitions between bands are smeared by 0.1 eV, and their lifetimes, which would smooth peaks and dips, are left out.", "A reflectance is a flat surface's at normal incidence, and the colour is that of its mirror reflection in daylight. They and ε are means over polarisations. The film is free-standing and has that mean ε, and the sunlight is AM1.5G. The sphere is far smaller than the wavelength, and a value for a range is a mean over photon energy. The dip is the lowest clear local minimum from 390 to 750 nm, and its place is only rough.", "The lowest plasmon is taken as the first energy at which ε₁ rises through zero with an ε₂ under 2, or under 5 if that zero is sharp. The strongest peak of energy loss can lie far higher. Over 8 eV ε₁ often grazes zero, so the plasmon can be many eV wide, and another zero could have counted. Its energy hasn't been tested against measurement."], "structure": {"cell": {"a": 4.33, "c": 10.682}, "sites": [["Ca", "2a", 0, 0, 0], ["Al", "2a", 0, 0, 0.3808], ["Al", "4b", 0, 0.5, 0.2441], ["Si", "2a", 0, 0, 0.6136]], "relaxed_in": "r²SCAN", "starting_structure": "a calculated one from the Alexandria database"}, "values": {"unscreened_plasma_energy_of_free_electrons_eV": 5.57, "least_unscreened_plasma_energy_over_polarisations_eV": 3.61, "polarisation_of_plasmon_and_onset": "across c", "lowest_plasmon_eV": 14.21, "interband_onset_eV": null, "reflectance_percent": {"450 nm": 55, "550 nm": 61, "633 nm": 55, "650 nm": 54}, "permittivity_at_633_nm": {"ε1": 10, "ε2": 25}, "dip_in_reflectance": {"wavelength_nm": 700, "reflectance_percent": 53}, "interband_ε2": {"0.5 eV": 29, "0.75 eV": 19, "1 eV": 18, "1.25 eV": 21, "1.5 eV": 20, "2 eV": 26, "3 eV": 26, "5 eV": 5.2}, "colour_CIELAB": {"L*": 81, "a*": -4, "b*": 2, "C*": 5}, "sunlight_absorbed_by_an_opaque_piece_percent": 39, "daylight_through_a_10_nm_film_percent": 15, "width_of_hyperbolic_range_eV": 0.11, "absorption_of_a_small_sphere_in_water_um2_per_um3": {"400 to 700 nm": 10, "700 to 1350 nm": 5.1}, "mean_interband_ε2_from_800_to_2500_nm": 20}, "ground_state": {"method": "r²SCAN", "program": "dft", "energy_above_hull_meV_per_atom": 64, "magnetic_order": "none"}, "notes_on_the_results": {"notes": ["The free electrons' plasma energy is 5.57 eV (6.3 across c and 3.6 along c). The plasmon is given for light polarised across c, where the crystal conducts best. That polarisation's ε₁ first rises through zero at 1.76 eV, but with an ε₂ of 21 that is too damped to count as a plasmon. The lowest zero that is sharp, or has little loss, is the plasmon at 14.21 eV.", "Up to 8 eV, the mean ε₂ of the transitions between bands has local peaks of 31 at 2.2 eV and 27 at 3.0 eV. For light polarised across c, the ε₂ of the transitions between bands is already over 1 at 0.3 eV, the lowest energy that is looked at, so no onset is given. A clear window, in which it stays under 1 just above the plasmon, is looked for only where the plasmon lies under 5 eV.", "At 633 nm, depending on the polarisation, it reflects 54% across c and 56% along c, a contrast of 2 points.", "The absorption of a small sphere of it in water has no strong, clear peak between 0.5 and 5 eV, but rises to 67 μm² per μm³ by 5 eV. The sphere's plasmon needs ε₁ near −3.5 and a small ε₂.", "From 0.88 eV to 0.99 eV the crystal is hyperbolic: ε₁ is negative for one polarisation and positive for another, and in both larger in size than ε₂. The loss matters least at 0.91 eV, where ε is −31 + 27i across c and 15 + 13i along c. Its lower end is set by the positive ε₁, and just beyond it ε is 12 + 13i along c. Its upper end is set by the negative ε₁, and just beyond it ε is −24 + 24i across c.", "The remaining notes are on the crystal's structure and ground state.", "The crystal's relaxation began in space group Cm with 5 atoms in the primitive cell, and ended within 0.03 Å of the higher symmetry of space group I4mm."]}, "run_times": {"this_property": ["r²SCAN single point with independent-particle optics (5 atoms, 576 k-points, 49 bands, k·p interpolation between the k-points): 48 s on 4 vCPUs (AMD EPYC)."]}}